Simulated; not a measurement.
{"step": "RhO(Cp)* → Rh(Cp)* + O*", "abbreviations": {"Cp": "cyclopentadienyl, C5H5"}, "face": "Rh(211)", "about": "Part of a network of reactions for the thermal atomic layer deposition of Rh on itself. The slab was cut from the crystal at rev-vdW-DF2's lattice (a = 3.811 Å), and is 8.4 Å thick, with its lowest 50% of atoms held. It has (111) terraces three atoms wide, between (100) steps. In rev-vdW-DF2's tests of this slab with Cl, CO and an adatom, a finer k-mesh than the energies' moved an energy of adsorption by up to 0.02 eV (1.3%), a wider cell (where the site was the same) by 0.006 eV (0.4%), and more held layers by 0.03 eV (1.7%), where the percentages are of those energies' mean size. The clean slab has no moment in rev-vdW-DF2, but r²SCAN+rVV10 has a magnetic state that is 2 meV an atom lower, which isn't used.", "method": "Plane-wave PAW DFT in our DFT code. rev-vdW-DF2 made the structures and vibrations, from starts that learned potentials proposed, and r²SCAN+rVV10, optB88-vdW and RPBE are single points on those structures. optB88-vdW is close kin to rev-vdW-DF2, so their agreement shows little, and RPBE has no dispersion, so it binds large fragments too weakly. A star marks what is adsorbed. Each fragment is alone in its cell on a clean face, where a film that grows is crowded and rough. Energies are electronic, with no zero-point energy unless they say so. The slab is Rh72, with its lowest 36 atoms held, in a cell of 1.07 nm² by 25 Å, with a dipole correction. Its k-mesh is 2×2 shifted for structures and 3×3 for energies, which are extrapolated from a Gaussian smearing of 0.2 eV. Each energy had a search for lower electronic states. rev-vdW-DF2's also tested for a magnet, and the other methods have spin only where it found one. Wavenumbers are with the slab held still, so by the reduced mass the stretch of a bond to one of its atoms is too low, by up to about half where that atom is much the lighter. Reactants and products are each at their lowest found, and apart, from runs that aren't among those timed here. Atoms count as bonded within 1.22 times the sum of their covalent radii plus 0.1 Å, and hollows of different stacking aren't told apart.", "search": "The learned potential PET-MAD began 18 scans and 40 guesses with the bonds half made, and refined the lowest, which it also tried at 24 other places. Another learned potential climbed from 32 copies of the lowest tops. A second search began from a low pose of RhO(Cp)* that DFT had relaxed, and DFT also tried pulling that apart. DFT tried 2 of the lowest paths, and a lower one may exist. Moves between sites and conformers are taken to be faster than the step. One calculator jumped between all these structures, which is the likely cause of any warning on its trajectory's energy.", "known_errors": ["Against 15 barriers of small molecules on Ru, Rh, Ir and NiAl, derived from measurements (three are those of functionals that match molecular beams, one of them RPBE), the mean absolute error was 0.41 eV (46% of the mean size) in rev-vdW-DF2, 0.50 (55%) in r²SCAN+rVV10, 0.35 (39%) in optB88-vdW and 0.16 (18%) in RPBE. On average rev-vdW-DF2 put the 7 from the gas 0.56 eV (77%) too low, the 5 splittings on the surface 0.29 eV (31%) too low and the 3 recombinations 0.28 eV (22%) too high. In rev-vdW-DF2, 29 differences between them of over 0.2 eV (0.87 on average) were 58% off, and 86% had the right sign. So rev-vdW-DF2 missed our pass mark (0.2 eV and 25%, with differences under 50% off and 85% right in sign). RPBE met it. Trends between faces are barely tested. No measured case had a halogen, a precursor or a large ligand, or was on Mo or a silicide.", "In all 26 whole reactions that were checked against tabulated enthalpies (of metal halides, carbonyls and RuO₄), all four methods put the way from the gaseous precursor to the film too far uphill, by a mean 1.6 to 1.9 eV a molecule (47% to 57% of the mean size). Their spread doesn't show this error, and how it's shared among the steps is unknown.", "A random 162 steps were searched again on PET-MAD alone, about three times as hard and from another seed. In rev-vdW-DF2 its top was over 0.1 eV lower (about 14% of a typical barrier) in 24, and that much higher in 11. Only 10 of the lower ones were converged saddles that lead to the products, and those were at most 0.5 eV lower.", "As a test of the program alone, VASP made r²SCAN+rVV10 single points on the same structures for 1099 steps of smaller fragments without spin. Its barriers differed from our DFT code's by a mean 0.004 eV (0.6% of their mean size), and by at most 0.03."], "outcome": "The top is a saddle that was converged on DFT's forces, with a negative curvature along its mode. DFT relaxations from its two sides gave the structures before and after it. Those could stop at 0.05 eV/Å, so either may be a shelf and no true minimum.", "top_above_the_reactants_eV": {"rev-vdW-DF2": 0.56, "r²SCAN+rVV10": 0.6, "optB88-vdW": 0.5, "RPBE": 0.49, "range": "0.11 eV, 20% of their mean size (0.10 eV without RPBE)"}, "reaction_energy_eV": {"rev-vdW-DF2": -0.02, "r²SCAN+rVV10": 0.04, "optB88-vdW": -0.06, "RPBE": -0.22, "range": "0.26 eV, of values near zero (0.10 eV without RPBE)", "signs": "differ"}, "rates": {"about": "By transition-state theory, at kT/h over the highest in free energy of the top and the two sides, with no tunnelling, diffusion or count of equivalent paths. Where two fragments meet, a constant is per site, and is to be multiplied by both coverages. The adsorbate's atoms vibrate harmonically on a rigid slab, with imaginary modes and those under 50 cm⁻¹ raised to that, which understates the entropy of what is loosely bound.", "°C": [200, 300, 400], "forward": {"rev-vdW-DF2_zero_point_change_to_the_top_eV": 0.0, "rev-vdW-DF2_prefactor_over_the_top_at_300_°C_per_s": "1.1e+13", "log10_rate_constant_per_s": {"rev-vdW-DF2": [7.1, 8.2, 8.9], "r²SCAN+rVV10": [6.6, 7.8, 8.6], "optB88-vdW": [7.7, 8.7, 9.4], "RPBE": [7.8, 8.8, 9.4], "range": [1.2, 1.0, 0.8], "range_without_RPBE": [1.1, 0.9, 0.8]}}, "backward": {"rev-vdW-DF2_zero_point_change_to_the_top_eV": -0.02, "rev-vdW-DF2_prefactor_over_the_top_at_300_°C_per_s": "4.8e+12", "log10_rate_constant_per_s": {"rev-vdW-DF2": [6.7, 7.8, 8.5], "r²SCAN+rVV10": [6.9, 7.9, 8.6], "optB88-vdW": [6.9, 7.9, 8.6], "RPBE": [5.3, 6.6, 7.5], "range": [1.6, 1.3, 1.1], "range_without_RPBE": [0.2, 0.1, 0.1]}}}, "in_rev-vdW-DF2": {"apart": {"RhO(Cp)*": "Rh to 5 Rh; C to 1 Rh (×5); O to 2 Rh", "Rh(Cp)*": "Rh to 5 Rh; C to 1 Rh (×4)", "O*": "O to 2 Rh"}, "along_the_path": {"before": {"eV_against_the_top_on_the_structures_mesh": -0.08, "parting_Rh1–O12_Å": 2.04, "bonded": "Rh to 5 Rh; C to 1 Rh (×4); O to 2 Rh"}, "top": {"eV_against_the_top_on_the_structures_mesh": 0.0, "parting_Rh1–O12_Å": 2.38, "bonded": "Rh to 5 Rh; C to 1 Rh (×4); O to 2 Rh"}, "after": {"eV_against_the_top_on_the_structures_mesh": -0.1, "parting_Rh1–O12_Å": 2.92, "bonded": "Rh to 5 Rh; C to 1 Rh (×4); O to 3 Rh"}}, "at_the_top": {"bonds_to_the_slab_Å": {"Rh1–Rh(s)": [2.54, 2.59, 2.6, 2.68, 2.7], "C2–Rh(s)": [2.18], "C4–Rh(s)": [2.19], "C6–Rh(s)": [2.23], "C10–Rh(s)": [2.26], "O12–Rh(s)": [2.0, 2.02]}, "own_bonds_Å": {"C2–C4": 1.48, "C4–C6": 1.44, "Rh1–C8": 2.1, "C6–C8": 1.47, "C2–C10": 1.44, "C8–C10": 1.47, "Rh1–O12": 2.38}, "bader_charge_e": -0.68, "bader_charges_e": {"Rh1": 0.25, "C2": -0.09, "C4": -0.09, "C6": -0.09, "C8": -0.1, "C10": -0.09, "O12": -0.8}, "work_function_eV": {"clean": 5.15, "with_it": 4.42}, "d_band_centre_of_the_bonded_atoms_when_clean_eV": -1.78, "largest_move_of_a_slab_atom_Å": 0.17, "wavenumbers_cm-1": "157i 81 100 127 129 154 174 312 320 329 377 464 575 596 741 760 769 769 779 863 873 927 944 984 1021 1034 1225 1269 1286 1340 1362 3037 3087 3096 3108 3114", "structure_Å": "Rh1 0.00 0.00 0.72; C2 -2.63 -1.92 2.03; H3 -3.67 -2.20 2.20; C4 -1.54 -2.91 2.01; H5 -1.71 -3.98 2.16; C6 -0.32 -2.23 2.35; H7 0.59 -2.71 2.72; C8 -0.62 -0.81 2.56; H9 -0.05 -0.19 3.27; C10 -2.06 -0.65 2.36; H11 -2.63 0.21 2.74; O12 2.22 0.84 0.82; Rh(s) -1.13 0.94 -1.41; Rh(s) 0.97 -0.84 -1.47; Rh(s) 1.28 1.78 -0.67; Rh(s) -2.51 -0.81 0.16; Rh(s) -0.44 -2.58 0.15; Rh(s) 3.37 0.01 -0.62"}}, "doubts": ["Some of these results are doubtful; see the notes after them."], "notes_on_the_results": {"doubts": ["RhO(Cp)* is 0.36 eV higher in rev-vdW-DF2 in the lowest pose found with no bond past the usual limit.", "Rh(Cp)* has a ring that lies on the slab, and holds its Rh by only one carbon, so it's well on the way to splitting."]}, "run_times": ["a search for a fragment's poses with the learned potential PET-MAD (84 atoms): 817 s on 16 vCPUs (AMD EPYC).", "a search for a step's saddles with the learned potential PET-MAD, 2 runs (84 atoms): 755 to 841 s each on 16 vCPUs (AMD EPYC).", "rev-vdW-DF2 search for a saddle and its ends in our DFT code, with the learned potential PET-MAD choosing the steps, 3 runs (84 atoms): 424 to 1,047 s each on 16 vCPUs (AMD EPYC).", "rev-vdW-DF2 relaxation of a slab in our DFT code (72 atoms): 34 s on 16 vCPUs (AMD EPYC).", "rev-vdW-DF2 single point on a slab in our DFT code, with a search for lower electronic states, 3 runs (72 to 84 atoms): 25 to 1,139 s each on 16 vCPUs (AMD EPYC, Intel Xeon).", "r²SCAN+rVV10 single point on a slab in our DFT code, with a search for lower electronic states, 2 runs (72 to 84 atoms): 122 to 170 s each on 16 vCPUs (AMD EPYC).", "optB88-vdW single point on a slab in our DFT code, with a search for lower electronic states, 2 runs (72 to 84 atoms): 38 to 55 s each on 16 vCPUs (AMD EPYC).", "RPBE single point on a slab in our DFT code, with a search for lower electronic states, 2 runs (72 to 84 atoms): 29 to 58 s each on 16 vCPUs (AMD EPYC).", "searches for saddles and their ends with a learned potential, and not DFT (84 atoms): 20 s on one shared H100.", "rev-vdW-DF2 force constants of an adsorbate by finite differences in our DFT code, 2 runs (84 atoms): 809 to 1,288 s each on 16 vCPUs (AMD EPYC, Intel Xeon)."]}